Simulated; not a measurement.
{"property": "capture of carriers at a defect's level", "host": "zircon, ZrSiO₄", "formula": "ZrSiO4", "space_group": "I4_1/amd", "defect": "La on a site of Zr", "symbol": "La_Zr", "level": "(+1/0)", "series": ["Capture at the levels of La_Zr in zircon, ZrSiO₄", "Capture at the (+1/0) level of La_Zr in zircon, ZrSiO₄, alone and with a neighbouring defect", "Capture at the (+1/0) level of defects on a site of Zr in zircon, ZrSiO₄", "Capture at the (+1/0) level of La on a cation's site, in several hosts"], "method": "Every value is calculated by DFT, and not measured, in our plane-wave PAW DFT code. Each is under its method's name: the screened hybrid HSE06; DD-r²SCAN, which is r²SCAN with a share of 1/ε∞ = 0.257 of unscreened exact exchange; the middle-range hybrid HISS; or plain r²SCAN, whose gap is too narrow. The cell has 180 sites, on r²SCAN's lattice, with one mean-value k-point and smooth cutoffs centred on 510 eV (HSE06 and HISS) and 540 eV (DD-r²SCAN and r²SCAN). Each charge's start came from a search of many sites, shapes and spins in r²SCAN and HSE06, on an earlier build. HSE06 relaxed those starts. To find two states that a downhill path joins, one charge's structure is then given the other charge and relaxed. Each method relaxed both states at those spins, and followed each along the line through the minima, with closed shells kept unpolarised. Lower electronic states were searched for at both minima's structures, and not at the other points. The points take a looser SCF tolerance than the default, which moved a test's energy by under 0.2 meV. Where the carrier leaves its orbital on the defect, the difference of the two curves is extended as a straight line. Levels have Kumagai and Oba's correction (Phys. Rev. B 89, 195205), and count from that method's own band edges. The ions beyond the cell are added, as a second vibration that a point charge displaces, to the relaxation energies, Huang–Rhys factors, light, barriers and cross-sections. Cross-sections follow Alkauskas, Yan and Van de Walle (Phys. Rev. B 90, 075202), on each method's anharmonic curves. All take HSE06's electron–phonon coupling with the bands within 26 meV of the edge, uncorrected for the cell's charge, and a point charge's Sommerfeld factor at HSE06's harmonic mean mass. That analysis is by our own code. There is no spin–orbit coupling, dispersion term, vibrational entropy or narrowing of the gap by vibrations.", "lab_check": {"result": "This kind missed most of the marks that were set before it was compared with measurements. Only its levels passed. The figures are HSE06's, mostly for Si, Ge and GaN, and no gate oxide or silicon nitride was checked.", "levels": "Passed in HSE06 and DD-r²SCAN, and missed in the other two. 55 of 57 were found, and missed by 0.13 eV on average (10% of the gap), and by up to 0.67. DD-r²SCAN's missed by 0.13, HISS's by 0.18 and r²SCAN's by 0.28. Differences within a host missed by 0.14 eV, which is 90% of their mean size, though those over 0.2 eV had the right sign in 93% of pairs. The only three in oxides (Ga₂O₃ and ZnO) were all about 0.4 eV too shallow (34 to 71% of their depth). HSE06's gaps of GaN and AlN are 8% too narrow, and the other hybrids' 5 to 16% too wide. Oxides' gaps may be further off.", "relaxation_energies": "Missed. 20 were too large by 0.17 eV on average (53% of the measured mean), as an offset and not a factor, and the other hybrids' were larger still. In GaN about 0.07 eV of that comes from how the measured ones are defined. Changes within a host were good to 28%, and those over 0.1 eV had the right sign in 96% of pairs. Ten phonon energies were 37% too low, largely as they leave out the ions beyond the cell.", "light": "Missed. All 16 energies were too low, by 0.45 eV on average (17%; DD-r²SCAN's missed by 12% and HISS's by 11%) and by up to 1.3 in ZnO, though changes over 0.2 eV within a host all had the right sign. Ten widths in GaN were within 11% on average, but their order was unreliable.", "cross_sections": "Missed badly. 30 of 44 got a value. The 16 that release under three times their relaxation energy were off by a median factor of 10, and by up to 10⁵. The other 14 were off by a median factor of about 6,000, and by up to 10¹⁰ or more, nearly all too low, as were all 7 at attractive centres.", "barriers": "Missed. The cross-sections' own had a value for only 11, which missed by 0.02 eV on average, or as much as their size. Of the 16 classical barriers on the curves, 8 were under 0.1 eV, and the rest were 0.12 to 2.3 eV. So a high barrier or a small cross-section here doesn't show that the real capture is slow."}, "known_error": "A random sample, of 69 levels of 25 defects, was repeated in HSE06 in a cell about twice as large, at one k-point. In gaps over 2 eV the levels moved by 0.3% of the gap on average, the relaxation energies by 1.5% of their mean and the barriers by 5% of theirs. In narrower gaps those were 1.3%, 7% and 27%, the last mostly in a few cases. Cross-sections typically moved under twofold, but at worst by over 10⁵ (in Ge). By the later, fuller set of those repeats, about one in nine distances between the minima, and one in seven Huang–Rhys factors, moved by 10% or more. Searching 26 crossings in all coordinates changed their barriers by about 20% of their mean, and lowered 5 by over 0.1 eV. In a small cell, VASP's HSE06 repeated 172 sums of the two relaxation energies to 0.3% of their mean in the wider gaps, and to 0.5% in the narrower. In one more it ended in another electronic state, and was 55% higher. A barrier that rests on an extended curve is rough. Searching 61 defects again, with three times the random moves, found a lower state at 7 of their 183 stable charges (4%).", "definitions": "Q is the mass-weighted distance along the straight line from the higher charge's minimum (x = 0) to the lower's (x = 1). A charge's relaxation energy is its energy at the other's structure above its own minimum. Its phonon energy is from the cell's curvature along Q about that minimum, and its Huang–Rhys factor counts the phonons in its relaxation. A barrier on the curves is the least classical energy at which the two states meet, with the carrier at its band's edge. Tunnelling or a crossing off the line can make a real activation energy far lower, and a repulsive centre's field adds to it. Marcus's is (released − λ)²/4λ, for the mean relaxation energy λ, where the two are within twofold. A capture is inverted if it releases more than the final charge's relaxation energy. Light's energies are vertical ones, between the level and that band's edge. They're given where they lie in the gap and both charges keep the carrier on the defect, and don't show that it glows. A width is at half height, for a Gaussian. It takes one vibration along the line for all those in the cell, and so is narrower than they would give wherever soft and stiff ones both take part. A cross-section is for direct capture by many phonons alone, into one final structure, and is the coefficient over √(3kT/m), with the density-of-states mass. It leaves out capture through excited or hydrogen-like states, other vibrations, Auger capture and light, so a real one can be far larger. The carrier is taken to be in its band, though many oxides trap holes by themselves. A host's atom between the sites, with an empty site beside it, has sometimes just swung aside by about 1 Å, with its bonds whole. A small v is a vacancy.", "notes_with_values_in_HSE06_unless_they_name_another_method": ["Some of these results are doubtful; see the notes after them."], "band_gap_eV": {"HSE06": 6.46, "DD-r²SCAN": 7.68, "HISS": 7.42, "r²SCAN": 5.24}, "level_above_valence_band_eV": {"HSE06": 0.16, "DD-r²SCAN": 0.76, "HISS": 0.58, "r²SCAN": -0.11}, "distance_between_the_minima_u½Å": {"HSE06": 2.12, "DD-r²SCAN": 2.28, "HISS": 2.41, "r²SCAN": 0.35}, "longest_move_of_an_atom_Å": {"HSE06": 0.19, "DD-r²SCAN": 0.16, "HISS": 0.18, "r²SCAN": 0.01}, "part_of_each_relaxation_energy_from_ions_beyond_the_cell_eV": 0.29, "states": [{"charge": 1, "net_spin_μB": 2, "structure_in_HSE06": "One La lies on an 8-fold site of Zr, with 8 O at 2.30 to 2.60 Å.", "relaxation_is_a_rough_one_from_an_extended_curve_in": "HSE06, DD-r²SCAN and HISS", "relaxation_energy_eV": {"HSE06": 0.78, "DD-r²SCAN": 1.13, "HISS": 1.3, "r²SCAN": 0.31}, "phonon_energy_meV": {"HSE06": 33, "DD-r²SCAN": 38, "HISS": 38, "r²SCAN": 33}, "Huang_Rhys_factor": {"HSE06": 18.0, "DD-r²SCAN": 25.0, "HISS": 29.0, "r²SCAN": 3.5}}, {"charge": 0, "net_spin_μB": 1, "structure_in_HSE06": "One La lies on an 8-fold site of Zr, with 8 O at 2.32 to 2.48 Å.", "relaxation_energy_eV": {"HSE06": 1.25, "DD-r²SCAN": 1.4, "HISS": 1.51, "r²SCAN": 0.31}, "phonon_energy_meV": {"HSE06": 42, "DD-r²SCAN": 44, "HISS": 44, "r²SCAN": 37}, "Huang_Rhys_factor": {"HSE06": 26.0, "DD-r²SCAN": 28.0, "HISS": 31.0, "r²SCAN": 3.6}}], "electron_capture": {"reaction": "La_Zr(+1) + e⁻ → La_Zr(0)", "centre": "attractive", "energy_released_eV": {"HSE06": 6.3, "DD-r²SCAN": 6.92, "HISS": 6.83, "r²SCAN": 5.35}, "barrier_rests_on_an_extended_curve_in": "HSE06, DD-r²SCAN, HISS and r²SCAN", "barrier_on_the_curves_eV": {"HSE06": "over 2.5", "DD-r²SCAN": "over 2.5", "HISS": "over 2.5", "r²SCAN": "over 2.5"}, "Marcus's_barrier_eV": {"HSE06": "over 2.5", "DD-r²SCAN": "over 2.5", "HISS": "over 2.5", "r²SCAN": "over 2.5"}, "emitted_light_eV": {"HSE06": 5.05, "DD-r²SCAN": 5.52, "HISS": 5.32, "r²SCAN": 5.03}, "its_width_at_0_K_eV": {"HSE06": 0.67, "DD-r²SCAN": 0.65, "HISS": 0.66, "r²SCAN": 0.4}, "doubts_on_the_cross_section": "In HSE06 the capture releases over three times its relaxation energy, where one vibration gives far too little, and other routes usually take over. An attractive centre often captures much faster through its hydrogen-like states.", "direct_multiphonon_cross_section_at_300_K_cm²": {"HSE06": "under 1e-24", "DD-r²SCAN": "under 1e-24", "HISS": "under 1e-24"}, "in_HSE06": {"coupling_eV_per_u½Å": 0.0085, "coupling_taken_at": "La_Zr(+1)", "Sommerfeld_factor_at_300_K": 23.0}}, "hole_capture": {"reaction": "La_Zr(0) + h⁺ → La_Zr(+1)", "centre": "neutral", "energy_released_eV": {"HSE06": 0.16, "DD-r²SCAN": 0.76, "HISS": 0.58, "r²SCAN": -0.11}, "barrier_rests_on_an_extended_curve_in": "HSE06, DD-r²SCAN and HISS", "barrier_on_the_curves_eV": {"DD-r²SCAN": 0.03}, "Marcus's_barrier_eV": {"HSE06": 0.18, "DD-r²SCAN": 0.05, "HISS": 0.12, "r²SCAN": 0.14}, "absorbed_light_that_frees_the_carrier_eV": {"HSE06": 1.41, "DD-r²SCAN": 2.16, "HISS": 2.09, "r²SCAN": 0.2}, "doubts_on_the_cross_section": "A value over 1.1e-14 cm² passes what s-wave scattering allows at 300 K, so it only shows that the capture is very fast.", "direct_multiphonon_cross_section_at_300_K_cm²": {"HSE06": 3.8e-16, "DD-r²SCAN": 1.6e-14, "HISS": 1.3e-15}, "its_range_among_the_hybrids_in_decades": 1.6, "in_HSE06": {"coupling_eV_per_u½Å": 0.047, "coupling_taken_at": "La_Zr(+1)", "Sommerfeld_factor_at_300_K": 1.0, "coefficient_at_300_K_cm³_per_s": 2.3e-09, "cross_section_cm²": {"150 K": 1.1e-16, "450 K": 8.3e-16}, "its_activation_energy_near_300_K_eV": 0.05}}, "agreement_between_methods": {"the_level_lies": {"in the gap's lower half": "HSE06, DD-r²SCAN and HISS", "outside the gap": "r²SCAN"}, "the_lower_barrier_on_the_curves_is": {"the hole's": "HSE06, DD-r²SCAN, HISS and r²SCAN"}, "the_electron's_capture_is": {"inverted": "HSE06, DD-r²SCAN, HISS and r²SCAN"}, "the_hole's_capture_is": {"not inverted": "HSE06, DD-r²SCAN, HISS and r²SCAN"}, "range_of_λ_among_the_hybrids_as_percent_of_its_mean": 31}, "atoms_in_HSE06": {"orbital_that_takes_the_carrier": "By Löwdin's projections at x = 0.5 and one k-point, which can make like atoms differ, it has 33% on O8 (mostly p), 21% on O11 (mostly p) and 7% on O4 (mostly p), and 10% on the half of the atoms that is furthest from the defect.", "bonds_and_near_distances_that_change_most_Å_from_+1_to_0": ["O8–O11 2.41 → 2.74", "O8–La1 2.605 → 2.448", "Zr2–O10 2.266 → 2.380", "O11–Zr3 2.239 → 2.129", "Zr2–O8 2.228 → 2.128", "Zr2–O12 2.058 → 2.126", "O4–Zr1 2.199 → 2.133"], "columns": "atom | place at x = 0, in Å from the defect's middle | move to x = 1, in Å | moments at x = 0 and 1, in μB | Bader charges likewise", "nearest_atoms": ["La1 | 0.00 0.00 0.00 | 0.00 0.01 0.03 | 0.02 0.01 | 2.28 2.27", "O1 | -2.27 0.06 -0.37 | -0.01 0.01 0.01 | 0.01 0.00 | -1.53 -1.54", "O2 | 2.29 0.06 -0.35 | -0.01 -0.01 -0.02 | 0.01 0.00 | -1.53 -1.54", "O3 | 0.04 2.29 0.41 | -0.03 0.03 -0.02 | 0.00 0.00 | -1.54 -1.54", "O4 | -1.23 0.03 2.09 | -0.05 0.00 0.02 | 0.04 0.00 | -1.54 -1.55", "O5 | 0.00 -1.21 -2.10 | 0.00 0.00 -0.01 | 0.00 0.00 | -1.53 -1.53", "O6 | 0.03 -2.42 0.34 | 0.00 -0.01 -0.01 | 0.08 0.08 | -1.51 -1.51", "O7 | 0.01 1.34 -2.05 | 0.00 0.01 -0.01 | 0.00 0.00 | -1.54 -1.54", "O8 | 1.35 -0.11 2.22 | -0.06 0.14 -0.12 | 0.49 0.00 | -1.18 -1.55", "Zr1 | -3.35 0.06 1.52 | 0.02 0.00 0.01 | 0.00 0.00 | 2.82 2.81", "Zr2 | 3.44 0.08 1.47 | -0.10 -0.03 0.06 | -0.01 0.00 | 2.81 2.81", "O9 | -4.65 0.06 -0.44 | -0.01 -0.01 -0.01 | 0.00 0.00 | -1.52 -1.53", "O10 | 4.66 0.06 -0.44 | 0.00 0.00 -0.01 | 0.00 0.00 | -1.52 -1.52", "O11 | 3.19 -1.11 3.41 | 0.17 -0.06 0.03 | 0.33 0.00 | -1.30 -1.53", "Zr3 | 3.29 -3.31 3.00 | 0.02 0.05 0.01 | 0.00 0.00 | 2.81 2.82", "O12 | 5.44 0.04 1.94 | -0.02 0.02 -0.01 | 0.00 0.00 | -1.52 -1.53"]}, "curves_in_HSE06": {"columns": "x | Q in u½Å | the cell's energy in eV above its own minimum, of La_Zr(+1) | of La_Zr(0). Brackets mark a point that the curve leaves out, as one charge's electrons are changing their state there or before it, and a dash one that wasn't obtained.", "points": ["-1.78 | -3.78 | 2.634 | –", "-1.35 | -2.87 | 1.422 | –", "-0.92 | -1.96 | 0.619 | –", "-0.54 | -1.15 | 0.199 | (1.731)", "0.00 | 0.00 | 0.000 | 0.958", "0.25 | 0.53 | 0.033 | 0.536", "0.50 | 1.06 | 0.104 | 0.237", "0.75 | 1.59 | (0.160) | 0.059", "1.00 | 2.12 | (0.197) | 0.000", "1.38 | 2.93 | (0.378) | 0.138", "1.80 | 3.82 | (0.832) | 0.597", "2.23 | 4.73 | – | 1.396", "2.69 | 5.69 | – | 2.596"]}, "host_crystal": {"primitive_cell_Å": ["3.3114 3.3114 2.9940", "-3.3114 -3.3114 2.9940", "3.3114 -3.3114 -2.9940"], "supercell_matrix": [[-3, -2, -2], [2, 0, -1], [0, -1, 2]], "nearest_image_Å": 13.8, "means_over_directions_in_r²SCAN": {"optical_permittivity": 3.89, "static_permittivity": 12.4, "mean_longitudinal_optical_phonon_meV": 97}, "masses_of_one_band_and_valley_in_HSE06": {"electron": {"density_of_states": 4.3, "harmonic_mean": 3.1}, "hole": {"density_of_states": 3.8, "harmonic_mean": 2.2}}}, "notes_on_the_results": {"notes_with_values_in_HSE06_unless_they_name_another_method": ["In DD-r²SCAN and HISS the carrier changes its orbital on the defect between the minima. The curves keep to one orbital, so barriers beyond that change are less sure.", "In r²SCAN La_Zr(0) has a partly filled level, so its values are less sure.", "In r²SCAN an atom ended over 0.25 Å from its start, so the values are for another structure than HSE06's.", "In r²SCAN the level lies outside the gap, so one of the two charges would give up its carrier to a band.", "In r²SCAN the carrier's orbital reaches across much of the cell, so its values may depend on the cell's size."]}, "run_times": ["HSE06 relaxation and search for lower electronic states in our DFT code, 3 runs (180 atoms): 33 to 39 s each on one H100.", "HSE06 in our DFT code: both charges' relaxations, the points of both curves, and the searches for lower electronic states (180 atoms): 242 s on one H100.", "HSE06 relaxation of the perfect supercell, and band edges in the primitive cell, in our DFT code (180 atoms): 14 s on one H100.", "HSE06 electron–phonon couplings with the band edges in our DFT code (180 atoms): 257 s on one H100.", "DD-r²SCAN in our DFT code: both charges' relaxations, the points of both curves, and the searches for lower electronic states (180 atoms): 396 s on one H100.", "DD-r²SCAN relaxation of the perfect supercell, and band edges in the primitive cell, in our DFT code (180 atoms): 16 s on one H100.", "HISS in our DFT code: both charges' relaxations, the points of both curves, and the searches for lower electronic states (180 atoms): 527 s on one H100.", "HISS relaxation of the perfect supercell, and band edges in the primitive cell, in our DFT code (180 atoms): 27 s on one H100.", "r²SCAN in our DFT code: both charges' relaxations, the points of both curves, and the searches for lower electronic states (180 atoms): 1,391 s on 32 vCPUs (AMD EPYC 9755).", "r²SCAN relaxation of the perfect supercell, and band edges in the primitive cell, in our DFT code (180 atoms): 18 s on 32 vCPUs (AMD EPYC)."]}